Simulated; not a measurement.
{"formula": "Y3InO6", "space_group": "R-3", "property": "point defect", "of": {"defect": "In on Y's site"}, "method": {"name": "DD-RSH-CAM supercell at one k-point, with the atoms held where r²SCAN left them after a search in PBEsol, and corrected for its size", "program": "VASP 6.6.1, with our DFT code for the band gap and the permittivities, and pydefect 0.10.1 for the correction", "known_error": "This sort of defect wasn't checked systematically, but donors' levels deeper than 0.1 eV were 0.4 eV from measured ones on average, and anion vacancies' 0.2 eV."}, "notes": ["Charges from +4 to −2 were calculated, in a supercell of 60 atoms whose images lie 9.5 Å apart. There, at one mean-value k-point, away from Γ, VASP relaxed 23 defect structures with PBEsol, and then, with r²SCAN, the best at each charge that the defect held. A relaxation stops, often at its first step in the second functional, once it is predicted to gain under 4 meV more in the first or 8 meV in the second, and that gain is counted. One that runs out of steps may have up to 50 meV left. The size correction (after Kumagai and Oba) uses a static permittivity of 10.5 to 12.1 by axis.", "An electron that might trap itself beside it wasn't sought. This In has no valence electron left to give once the defect's charge is 0, so at +2 the further holes are on the host's atoms. Only the nearest neighbours are listed, so longer bonds may be left out.", "In our tests on nine oxides of Zn, Cd or main-group metals, DD-RSH-CAM's gap was always wider than the measured one, by 0.7 eV on average. So this gap may be too wide, and levels may lie nearer one edge or both than is given.", "The remaining notes are on the crystal's structure and ground state.", "The gap in r²SCAN is typically 20 to 30% too narrow, by our tests."], "caution": "Some of these results are doubtful; see the notes after them.", "values": {"host_band_gap_eV": 6.58, "stable_charges": null, "transition_levels": [{"charges": "+2/0", "above_valence_band_eV": null, "below_conduction_band_eV": null}, {"charges": "0/-2", "above_valence_band_eV": null, "below_conduction_band_eV": null}]}, "structure": {"cell": {"a": 9.52, "c": 11.063}, "sites": [["Y", "18f", 0.0407, 0.2665, 0.2065], ["In", "3a", 0, 0, 0], ["In", "3b", 0, 0, 0.5], ["O", "18f", 0.0267, 0.2136, 0.4028], ["O", "18f", 0.028, 0.1872, 0.8752]], "relaxed_in": "r²SCAN", "starting_structure": "a calculated one from the Alexandria database"}, "ground_state": {"method": "r²SCAN", "program": "our DFT code", "energy_above_hull_meV_per_atom": 9, "magnetic_order": "none"}, "notes_on_the_results": {"notes": ["VASP then ran DD-RSH-CAM on five of the defect's structures and on the perfect cell, with the atoms held. Those are the states that were stable in r²SCAN or might become so, and the hybrid hasn't tested any other charge. The valence-band top is the perfect cell's highest level, moved by r²SCAN's step from its k-point to the true top, and the gap of 6.6 eV is DD-RSH-CAM's by our DFT code. DD-RSH-CAM's share of exact exchange falls from 100% at short range to 26% at long range, which is the inverse of the crystal's electronic permittivity, and is half way between at 0.3 Å.", "The study in r²SCAN has these doubts. At a charge of −2, but for the move of the conduction-band bottom to HSE06's, electrons are bound hardly more deeply than in the perfect crystal, if at all, and may lie on the host. So that charge isn't counted. A hole traps itself beside it by 0.53 eV, and in the perfect crystal by 0.44 eV, so the defect hardly binds it, and the energy and levels at a charge of +1 aren't counted. Whether a charge more positive than 0 is stable isn't known, since that turns on an energy that this method can't give. Whether a charge more negative than 0 is stable isn't known, since that turns on an energy that this method can't give. The hybrid ran only on its structures, so a level beside a charge of +1 and −2 isn't settled here either.", "As the Fermi level rises through the gap, the defect's charge seems to go from +2 to 0, then −2. (+2/0) isn't settled, and came out 1.58 eV above the valence-band top and 4.99 eV below the conduction-band bottom. It takes more than one electron at once (negative U), and there the charge +1 lies 0.23 eV higher. (0/−2) isn't settled, and came out 5.75 eV above the valence-band top and 0.82 eV below the conduction-band bottom. It takes more than one electron at once (negative U), and there the charge −1 lies 0.37 eV higher.", "Counting from the valence-band top, the study from r²SCAN's energies, in HSE06's gap of 5.2 eV, has (+2/+1) unsettled at 0.13 eV; (+1/0) at 0.53 eV; (0/−2) at 4.76 eV. That puts (+1/0) 4.67 eV and (0/−2) 0.44 eV below HSE06's conduction-band bottom. That study's energy at a charge of +1 isn't plain r²SCAN's, whose self-interaction tends to spread a carrier. The trapped hole's energy is taken from its orbital, as calculated in the same structure without that carrier. Not all of that study's levels are settled.", "At a charge of 0, it has 6 O at 2.16 to 2.30 Å, where Y had 6 O at 2.22 to 2.34 Å. At a charge of −2, it has 6 O at 2.35 to 2.80 Å, where Y had 6 O at 2.22 to 2.34 Å. At a charge of +2, it has 5 O at 2.09 to 2.16 Å, where Y had 6 O at 2.22 to 2.34 Å (of which 1 O is now 2.77 Å away), and lies 0.5 Å off the site, and one O atom has moved 1.4 Å off its site, and two O have formed a bond of 1.53 Å.", "At a charge of +2, DD-RSH-CAM leaves a force of 1.5 eV/Å, net of any in the perfect cell, on an atom, so that state might gain up to some tenths of an eV by relaxing. With self-interaction taken out, the study in r²SCAN traps a hole 0.53 eV from the valence-band top, at a charge of +1. Methods can differ by half an eV or more on such a carrier, even on one structure.", "The remaining notes are on the crystal's structure and ground state.", "Learned potentials relaxed some other structures of this formula and put them higher, and DFT didn't calculate them, so one may still be lower."]}, "run_times": {"this_property": ["Our DFT code, r²SCAN DFPT permittivity and Born charges with their ground state (20 atoms, 32 k-points, further k-points of its own for the field's response): 38 s on 4 vCPUs (Intel Xeon 6975P-C).", "Our DFT code, RPA@r²SCAN dielectric matrix at one q-point with its ground state (20 atoms, 4 k-points, 1,208 empty bands, 150 eV screening cutoff): 20 s on 16 vCPUs (AMD EPYC).", "Our DFT code, DD-RSH-CAM single point (20 atoms, 3×3×3 k-mesh): 29 s on 16 vCPUs (AMD EPYC).", "Our DFT code, DD-RSH-CAM's screened stand-in single point with band energies (20 atoms, 3×3×3 k-mesh, bands at 2 k-points): 50 s on 16 vCPUs (AMD EPYC).", "Our DFT code, r²SCAN single point (20 atoms, 32 k-points): 5 s on 4 vCPUs (AMD EPYC 9R45).", "Our DFT code, HSE06 single point with band energies (20 atoms, 3×3×3 k-mesh, bands at 2 k-points): 82 s on 16 vCPUs (AMD EPYC).", "Our DFT code, r²SCAN single point with band energies (20 atoms, 81 k-points, bands at 4 k-points): 15 s on 4 vCPUs (Intel Xeon Platinum 8259CL).", "Our DFT code, r²SCAN DFPT Γ-point phonons, permittivity and Born charges with their ground state (20 atoms, 32 k-points, further k-points of its own for the field's response): 24 s on 16 vCPUs (AMD EPYC).", "pydefect, finite-size charge corrections, 33 runs: 2 to 3 s each on 4 vCPUs, summing to 73 s.", "Its runs, timed or not, include those on the perfect crystal, and the semilocal search for the defect's structures."]}}